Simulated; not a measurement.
{"material": "amorphous SiO₂/largely crystalline HfO₂ with an oxide layer of Pa, at 3.6×10¹⁴ cations/cm²", "family": "thinner and thicker dipole layers between amorphous silica and largely crystalline hafnia", "design": {"dopant": "Pa", "codopant": null, "share": 50, "cations": 4}, "added_cations_1e14_per_cm2": {"Pa": 3.63}, "method": "Learned potentials made this structure. NEP89 quenched the two films, and PET-MAD relaxed them, and then, with every mass set to 25 u, melted the middle of the stack at 5000 K, held it at 3200 K for 4.5 ps, cooled it to 1400 K in 9 ps and then to 100 K, and relaxed it. r²SCAN at 500 eV (PAW, Γ point, dipole correction) then relaxed it for up to 12 steps, towards 0.12 eV/Å. Atoms tagged 0 stayed where the potentials put them, and those tagged 2 moved as one body. The undoped stacks' and crystalline oxides' values were calculated beforehand in the DFT code, with the same PAW files. A threshold shift is the vacuum step of a blank, which is the same stack with a layer of HfO₂, less this stack's. The blank's layer has as many cations as this one. What HSE06 adds to the blank is taken from a blank with eight. No cell was tested for whether bonds still join the silica to the hafnia.", "check_against_measurements": "At this dose the method failed its check. With La, Al and Y, mean shifts from the blank were 0.165 V off, where predicting no shift gives 0.166, though the three came out in the measured order. From the stack with no layer, which wasn't the check's zero, they were 0.05 V off. The measured values were interpolated or scaled from other doses, and the other elements and quantities are unchecked at this one. No measured shift was compared for Pa.", "limits": "There is no silicon channel, gate metal or fixed charge, and the layer was put at the interface by hand. The potentials have no explicit long-range electrostatics. PET-MAD's energies favour large dipoles more than r²SCAN's do, so it probably exaggerates differences between layers. The slab's free faces can set its gap. The melt's height is fixed by an assumed volume for each oxide, which the added thickness mostly repeats.", "note": "This is one small glass. Its step scatters from glass to glass by 0.6 to 1.2 V, depending on the layer, so only the mean of many is a prediction. A state's shares are as the DFT code divides it among the atoms, and another division would give other shares.", "zero_of_the_shifts": "The blank only adds HfO₂ to HfO₂, which should shift nothing, yet its vacuum step lies 0.21 ± 0.05 V from that of the stack with no layer, for an unknown cause. So the zero of these shifts is unsure by about that much, and those from the blank were mostly more negative than the measured ones.", "threshold_shift_of_all_cells_V": {"mean": -0.233, "standard_error": 0.067, "cells": 126, "mean_from_the_stack_with_no_layer": -0.027}, "r2SCAN": {"vacuum_step_hafnia_less_silica_eV": -1.042, "slab_gap_eV": 2.401, "highest_filled_state_shares": {"O": 0.95, "Si": 0.0, "Hf": 0.05, "Pa": 0.0}, "lowest_empty_state_shares": {"O": 0.11, "Si": 0.0, "Hf": 0.0, "Pa": 0.89}, "threshold_shift_V": -0.843, "largest_force_left_eV_per_angstrom": 0.093, "dopants": {"Pa": {"effective_coordination_number": 4.26, "oxygen_bond_angstrom": 2.125, "share_of_its_oxygens_on_Si": 0.47, "share_of_its_oxygens_on_Hf": 0.33}}, "Si_O_Si_bridges": 42, "oxygens_on_one_Si": 12, "O_O_bonds": 0}, "structure_from_the_learned_potentials": {"cell_angstrom": [10.5, 10.5, 29.0], "elements": "O O Si O Si Si Si O O O O Si O O O O O O O Si O Si O Si O Si Si O O Si O Si O O O O O Si O O Si O Si Si O O Si O O O O Si Si O O O Si O Si O O O O O O O O Si O Si Si O Hf O O Hf O Hf O O Hf O Hf O O O O O Hf Hf O O Hf O O O O Hf O O Hf O O O O O O O Hf Hf O O O O Hf O Hf O Hf Hf O O Hf Hf Hf O O Hf O O Hf O Hf O O O O Hf O Hf O O O O Pa O O O O O O O O O O Pa Pa Pa", "tags": "01110001101101101001010101101101101111000100010111111011000110001001110122111111122221211221121121211211112212212122222112221121222221112211212111111111111111", "positions_angstrom": [[1.367, 3.552, 9.203], [3.86, 5.33, 17.991], [6.925, 4.788, 9.722], [5.974, 4.443, 13.317], [2.68, 0.043, 7.408], [1.785, 3.06, 7.707], [7.221, 2.867, 6.092], [5.093, 9.584, 13.744], [8.922, 8.793, 10.952], [1.906, 1.447, 7.64], [6.523, 9.386, 11.7], [6.357, 8.708, 13.208], [5.672, 4.278, 8.795], [6.739, 5.769, 17.579], [6.044, 7.123, 13.117], [3.459, 10.0, 8.754], [10.425, 2.558, 10.89], [0.466, 3.497, 6.782], [2.461, 7.602, 8.734], [9.792, 1.73, 12.116], [6.526, 1.433, 5.691], [0.681, 8.426, 13.66], [8.234, 2.994, 7.444], [7.708, 9.809, 10.678], [9.153, 5.465, 6.714], [6.656, 5.719, 12.573], [7.274, 2.154, 11.294], [6.089, 9.77, 6.925], [8.114, 0.87, 10.707], [2.888, 4.187, 15.656], [8.081, 5.749, 9.033], [10.452, 9.341, 11.026], [2.104, 3.579, 11.843], [5.876, 3.805, 6.305], [2.383, 5.687, 15.401], [0.829, 8.476, 12.04], [6.347, 5.647, 10.981], [1.52, 2.723, 10.57], [10.291, 7.312, 8.027], [7.688, 7.738, 7.503], [4.943, 3.433, 7.616], [8.315, 2.274, 12.589], [8.811, 6.591, 7.835], [9.366, 3.856, 6.562], [3.839, 0.305, 6.26], [3.81, 8.729, 10.871], [5.399, 0.698, 6.657], [2.498, 1.461, 10.447], [5.049, 2.009, 14.246], [8.258, 5.716, 12.822], [0.098, 9.717, 14.504], [1.19, 3.616, 13.163], [9.581, 5.757, 13.747], [5.242, 8.067, 8.715], [7.549, 3.447, 10.375], [0.286, 4.925, 13.058], [3.756, 8.474, 9.286], [8.5, 3.417, 5.172], [6.584, 8.789, 8.092], [6.972, 3.358, 15.543], [2.183, 8.008, 14.072], [1.533, 9.385, 7.112], [3.312, 3.668, 7.405], [7.314, 9.8, 9.141], [5.387, 6.874, 19.658], [0.505, 9.265, 9.504], [5.182, 1.82, 7.847], [2.56, 7.294, 15.463], [2.742, 0.43, 12.97], [5.673, 3.476, 14.597], [1.046, 8.33, 8.291], [10.323, 0.236, 11.836], [8.383, 9.708, 22.293], [4.885, 0.644, 23.82], [7.932, 6.959, 19.783], [1.653, 8.672, 18.222], [10.071, 5.665, 18.396], [4.309, 3.309, 18.205], [8.469, 4.421, 20.223], [6.381, 3.348, 18.517], [9.829, 0.069, 19.154], [10.13, 5.576, 22.012], [1.378, 4.457, 22.297], [3.133, 0.32, 22.009], [3.131, 5.568, 22.002], [8.672, 7.563, 16.5], [10.133, 0.326, 22.0], [3.421, 2.148, 19.407], [10.21, 3.744, 19.419], [6.633, 7.044, 23.394], [1.381, 0.642, 23.821], [4.744, 4.509, 20.181], [5.047, 7.059, 17.454], [1.378, 3.084, 23.771], [9.313, 5.081, 15.174], [6.26, 8.656, 17.68], [4.878, 3.086, 23.775], [8.676, 5.483, 16.953], [3.13, 3.042, 21.815], [4.098, 7.7, 15.821], [6.639, 8.611, 19.669], [8.38, 5.896, 23.827], [0.349, 10.324, 17.286], [1.426, 10.007, 20.048], [1.431, 4.586, 20.137], [7.663, 8.933, 14.126], [10.131, 8.299, 21.814], [6.632, 8.297, 21.81], [6.637, 5.155, 19.593], [10.132, 7.046, 23.399], [4.882, 5.895, 23.816], [5.14, 1.725, 17.092], [10.133, 3.05, 21.813], [8.918, 3.52, 17.625], [3.133, 7.041, 23.39], [3.132, 8.294, 21.806], [10.133, 1.792, 23.395], [6.634, 0.325, 22.003], [6.633, 1.79, 23.399], [3.299, 0.278, 19.673], [8.279, 0.443, 17.898], [8.383, 0.643, 23.821], [1.382, 9.708, 22.292], [3.132, 1.791, 23.399], [9.961, 6.993, 19.953], [2.62, 0.594, 15.499], [8.381, 8.338, 23.767], [3.208, 6.105, 19.775], [4.881, 8.336, 23.764], [8.384, 3.084, 23.769], [4.881, 4.453, 22.296], [6.633, 5.572, 22.005], [8.382, 4.46, 22.299], [1.44, 7.78, 16.508], [4.999, 9.796, 20.174], [0.057, 1.879, 19.162], [1.384, 8.336, 23.765], [4.883, 9.707, 22.292], [3.081, 10.132, 17.863], [7.392, 2.192, 17.104], [1.384, 5.895, 23.823], [1.473, 7.178, 19.795], [6.627, 3.046, 21.818], [10.074, 8.519, 18.752], [4.738, 0.296, 15.581], [5.739, 1.731, 11.448], [9.277, 1.384, 15.676], [10.088, 7.268, 13.963], [2.555, 3.292, 16.948], [3.446, 7.72, 18.523], [8.268, 9.738, 20.219], [0.252, 2.256, 13.385], [2.085, 3.368, 14.484], [4.514, 4.224, 15.504], [6.849, 0.379, 15.768], [8.544, 9.475, 16.009], [3.995, 0.321, 11.614], [0.731, 1.183, 15.596]]}, "structure_after_r2SCAN": {"cell_angstrom": [10.5, 10.5, 29.0], "elements": "O O Si O Si Si Si O O O O Si O O O O O O O Si O Si O Si O Si Si O O Si O Si O O O O O Si O O Si O Si Si O O Si O O O O Si Si O O O Si O Si O O O O O O O O Si O Si Si O Hf O O Hf O Hf O O Hf O Hf O O O O O Hf Hf O O Hf O O O O Hf O O Hf O O O O O O O Hf Hf O O O O Hf O Hf O Hf Hf O O Hf Hf Hf O O Hf O O Hf O Hf O O O O Hf O Hf O O O O Pa O O O O O O O O O O Pa Pa Pa", "tags": "01110001101101101001010101101101101111000100010111111011000110001001110122111111122221211221121121211211112212212122222112221121222221112211212111111111111111", "positions_angstrom": [[1.367, 3.552, 9.203], [3.968, 5.319, 18.083], [6.931, 4.776, 9.736], [6.087, 4.375, 13.337], [2.68, 0.043, 7.408], [1.785, 3.06, 7.707], [7.221, 2.867, 6.092], [5.161, 9.612, 13.799], [8.945, 8.771, 10.956], [1.906, 1.447, 7.64], [6.561, 9.357, 11.728], [6.434, 8.723, 13.261], [5.672, 4.278, 8.795], [6.839, 5.905, 17.699], [6.155, 7.118, 13.172], [3.459, 10.0, 8.754], [10.508, 2.453, 10.864], [0.466, 3.497, 6.782], [2.461, 7.602, 8.734], [9.885, 1.715, 12.146], [6.526, 1.433, 5.691], [0.82, 8.28, 13.617], [8.234, 2.994, 7.444], [7.721, 9.783, 10.679], [9.153, 5.465, 6.714], [6.713, 5.692, 12.598], [7.313, 2.124, 11.335], [6.089, 9.77, 6.925], [8.115, 0.843, 10.715], [3.02, 4.156, 15.697], [8.081, 5.749, 9.033], [10.475, 9.315, 11.04], [2.086, 3.713, 11.812], [5.876, 3.805, 6.305], [2.36, 5.614, 15.699], [0.913, 8.435, 12.004], [6.37, 5.632, 11.01], [1.591, 2.744, 10.583], [10.291, 7.312, 8.027], [7.688, 7.738, 7.503], [4.943, 3.433, 7.616], [8.404, 2.259, 12.591], [8.811, 6.591, 7.835], [9.366, 3.856, 6.562], [3.839, 0.305, 6.26], [3.832, 8.839, 10.872], [5.399, 0.698, 6.657], [2.653, 1.529, 10.582], [5.162, 1.952, 14.449], [8.324, 5.669, 12.805], [0.424, 9.605, 14.509], [1.268, 3.671, 13.188], [9.573, 5.783, 13.817], [5.242, 8.067, 8.715], [7.526, 3.415, 10.394], [0.332, 4.95, 13.238], [3.756, 8.474, 9.286], [8.5, 3.417, 5.172], [6.584, 8.789, 8.092], [7.068, 3.385, 15.634], [2.246, 7.667, 14.041], [1.533, 9.385, 7.112], [3.312, 3.668, 7.405], [7.314, 9.8, 9.141], [5.462, 7.045, 19.721], [0.505, 9.265, 9.504], [5.182, 1.82, 7.847], [2.619, 7.213, 15.555], [2.64, 0.525, 13.137], [5.779, 3.45, 14.661], [1.046, 8.33, 8.291], [10.325, 0.178, 11.92], [8.457, 9.906, 22.422], [4.959, 0.842, 23.949], [7.996, 7.14, 19.873], [1.781, 8.792, 18.288], [10.148, 5.87, 18.565], [4.44, 3.346, 18.313], [8.521, 4.585, 20.356], [6.478, 3.494, 18.669], [9.953, 0.247, 19.218], [10.204, 5.774, 22.14], [1.452, 4.655, 22.426], [3.207, 0.518, 22.137], [3.205, 5.766, 22.131], [8.716, 7.78, 16.611], [10.207, 0.524, 22.129], [3.499, 2.285, 19.553], [10.257, 3.934, 19.557], [6.707, 7.242, 23.522], [1.455, 0.84, 23.95], [4.828, 4.682, 20.327], [5.112, 7.121, 17.556], [1.452, 3.282, 23.9], [9.236, 5.263, 15.285], [6.134, 8.866, 17.764], [4.952, 3.284, 23.904], [8.77, 5.723, 17.107], [3.204, 3.24, 21.944], [4.169, 7.601, 15.858], [6.68, 8.773, 19.762], [8.454, 6.094, 23.956], [0.614, 10.492, 17.262], [1.479, 10.167, 20.146], [1.543, 4.749, 20.224], [7.719, 9.032, 14.191], [10.205, 8.497, 21.943], [6.706, 8.495, 21.939], [6.705, 5.324, 19.738], [10.206, 7.244, 23.528], [4.956, 6.093, 23.945], [5.371, 1.75, 17.29], [10.207, 3.248, 21.942], [8.997, 3.718, 17.747], [3.207, 7.239, 23.518], [3.206, 8.492, 21.935], [10.208, 1.99, 23.524], [6.708, 0.523, 22.132], [6.707, 1.988, 23.527], [3.358, 0.422, 19.85], [8.526, 0.665, 17.889], [8.457, 0.841, 23.95], [1.456, 9.906, 22.421], [3.206, 1.989, 23.528], [10.025, 7.297, 20.062], [3.041, 0.274, 15.614], [8.456, 8.536, 23.895], [3.19, 6.12, 19.857], [4.955, 8.534, 23.893], [8.458, 3.282, 23.897], [4.956, 4.651, 22.425], [6.707, 5.77, 22.134], [8.456, 4.658, 22.427], [1.555, 7.916, 16.532], [5.082, 9.97, 20.314], [0.124, 2.067, 19.335], [1.458, 8.534, 23.894], [4.957, 9.905, 22.421], [3.266, 10.18, 18.078], [7.496, 2.362, 17.276], [1.458, 6.093, 23.951], [1.532, 7.361, 19.951], [6.701, 3.244, 21.946], [10.19, 8.719, 18.746], [5.107, 0.194, 15.863], [5.781, 1.672, 11.577], [9.693, 1.13, 15.421], [10.065, 7.315, 13.928], [2.792, 3.123, 16.905], [3.437, 7.662, 18.53], [8.376, 9.902, 20.293], [0.379, 2.285, 13.358], [2.239, 3.388, 14.459], [4.62, 4.314, 15.462], [7.106, 0.503, 15.87], [8.909, 9.636, 15.935], [4.015, 0.325, 11.853], [1.213, 1.031, 15.413]]}, "run_times": ["melt and quench of 2 cells with the learned potential PET-MAD, 64 runs (158 atoms): 2,570 to 5,644 s each on 4 vCPUs (AMD EPYC, Intel Xeon).", "r²SCAN relaxation, 128 runs (158 atoms): 248 to 4,506 s each on 16 vCPUs (AMD EPYC, Intel Xeon).", "HSE06 single point, 4 runs (158 atoms): 393 to 903 s each on 16 vCPUs (AMD EPYC, Intel Xeon)."]}